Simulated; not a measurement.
{"formula": "Cs2HgSeBr6", "space_group": "I4/mmm", "property": "relaxed structure and formation energy", "method": {"name": "r²SCAN+rVV10", "program": "dft"}, "notes": ["A learned potential took the relaxation's first steps, and DFT finished it. No distortion of lower symmetry was looked for, except any that an order of spins or orbitals brings, so the crystal may be unstable against one.", "The values with spin–orbit coupling rest on a further run, with no atom moved. All the others leave it out.", "The hull is built from a list of measured and predicted phases of these elements, in the same method. Most of those were relaxed by a learned potential and then loosely by DFT, which in a few left the potential's cell as it was.", "A label such as Br1 counts that element's sites, in the structure's order.", "Our list of phases has no other structure of this formula, so none was compared.", "The gap of a halide in r²SCAN+rVV10 is typically 25 to 35% too narrow, by our tests."], "structure": {"cell": {"a": 7.908, "c": 11.422}, "sites": [["Cs", "4d", 0, 0.5, 0.25], ["Hg", "2a", 0, 0, 0], ["Se", "2b", 0, 0, 0.5], ["Br", "4e", 0, 0, 0.2186], ["Br", "8h", 0.269, 0.269, 0]], "relaxed_in": "r²SCAN+rVV10", "before_relaxation": {"source": "a calculated one from the Alexandria database", "space_group": "I4/mmm", "cell": {"a": 8.177, "c": 11.645}, "sites": [["Cs", "4d", 0, 0.5, 0.25], ["Hg", "2a", 0, 0, 0], ["Se", "2b", 0, 0, 0.5], ["Br", "4e", 0, 0, 0.2169], ["Br", "8h", 0.2738, 0.2738, 0]]}}, "values": {"formation_energy_eV_per_atom": -1.052, "energy_above_hull_meV_per_atom": 41, "cohesive_energy_eV_per_atom": 2.44, "band_gap_eV": 1.22, "gap_is_direct": false, "least_direct_gap_eV": 1.28, "density_g_per_cm3": 4.77, "volume_Å3_per_atom": 35.71, "magnetic_order": "none", "formation_energy_with_spin_orbit_eV_per_atom": -1.051, "band_gap_with_spin_orbit_eV": 1.23, "least_direct_gap_with_spin_orbit_eV": 1.29, "dimensions_of_bonding": 3, "is_polar": false, "nearest_neighbours_Å": {"Hg–Br": 2.5, "Se–Br": 2.58, "Cs–Br": 3.97}, "neighbours": {"Cs": "12 Br (4 at 3.97 and 8 at 4.00 Å) [CsBr₁₂ cuboctahedron]", "Hg": "6 Br (2 at 2.50 and 4 at 3.01 Å, the nearest two 180° apart)", "Se": "4 Br at 2.58 Å [SeBr₄ square]", "Br1": "1 Hg at 2.50 Å and 4 Cs at 3.97 Å", "Br2": "1 Se at 2.58 Å, 1 Hg at 3.01 Å (Se–Br–Hg 180°) and 4 Cs at 4.00 Å"}, "lowest_mixture_of_other_formulas": [{"formula": "CsHgBr3", "space_group": "C2/c", "share_of_atoms": 0.5, "formation_energy_eV_per_atom": -1.186, "structure_is_from": "the Materials Project"}, {"formula": "Cs2SeBr6", "space_group": "Fm-3m", "share_of_atoms": 0.45, "formation_energy_eV_per_atom": -1.111, "structure_is_by_analogy": true}, {"formula": "Se", "share_of_atoms": 0.05}], "energy_above_that_mixture_meV_per_atom": 41}, "notes_on_the_results": {"notes": ["Through its 6 Br, Hg shares corners with 4 Se. Through its 4 Br, Se shares corners with 4 Hg. That count leaves out Cs.", "The formation energy is relative to bcc Cs, solid Hg, trigonal Se and solid Br₂.", "No moments survive from a start with parallel spins.", "The band gap is indirect, from the zone-boundary point k = (0, 0, 1) to a point near k = (0.46, 0, 0). The least direct gap lies at a point near k = (0.57, 0, 0). Here k is in the reciprocal axes of the conventional cell."], "on_the_method": {"known_error": "On compounds with a large volume per atom in our tests, it missed measured formation enthalpies by 0.06 eV per atom and volumes by 1.7% on average. Its competing phases and elements may have used any of our builds. Put on one zero, their energies agreed within 0.13 meV per atom in nine of ten, but about one magnetic run in fifty ended in another state."}}, "run_times": {"relaxation_and_ground_state": ["The learned potential PET-MAD, first guess at the structure, which DFT may not use (10 atoms): 13 s on 4 vCPUs (Intel Xeon).", "r²SCAN+rVV10 single point, 2 runs (10 atoms): 9 s (3×3×3 k-mesh, spin-polarised) and 10 s (16 k-points) on 4 vCPUs (Intel Xeon).", "r²SCAN+rVV10 relaxation (10 atoms, 3×3×3 k-mesh, 7 steps): 19 s on 4 vCPUs (Intel Xeon).", "r²SCAN+rVV10 relaxation (10 atoms, 5×5×5 k-mesh, 4 steps): 12 s on 16 vCPUs (Intel Xeon).", "r²SCAN+rVV10 single point with band energies, 3 runs (10 atoms, 3×3×3 k-mesh): from 13 s (bands at 37 k-points) to 15 s (bands at 12 k-points) on 4 vCPUs (Intel Xeon), summing to 43 s.", "r²SCAN+rVV10+SOC single point with band energies (10 atoms, 16 k-points, bands at 12 k-points): 8 s on 16 vCPUs (Intel Xeon).", "Together these used 12 vCPU-minutes."]}}